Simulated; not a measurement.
{"formula": "Pd9PtCu2", "space_group": "P4/mmm", "property": "Bader charges", "method": {"name": "r²SCAN, with Bader's analysis of the density", "program": "our DFT code", "known_error": "In our tests on over 100 crystals, our DFT code's and VASP's mean charges of an element differed by 0.01 e in the median, and by about 0.3 e at most, in perchlorates, where our DFT code's match a calculation with all the electrons."}, "notes": ["Sites are numbered by element in the order of the structure's list, and are given only where an element's atoms differ by 0.05 e or more.", "A Bader charge is not an oxidation state: in a salt it's usually smaller, and in an alloy it also counts how the atoms share the space.", "Our own script averages the atoms' charges, and gives any maximum of the density on a bond between two like atoms of a non-metal or metalloid to those atoms.", "Electrons between the atoms, as in an electride, count as an atom's unless the density has a maximum there.", "The values leave out spin–orbit coupling."], "caution": "The crystal's structure or ground state is in some doubt; see the notes after the results.", "values": {"mean_charges_e": {"Pd": -0.04, "Pt": -0.21, "Cu": 0.31}, "charges_of_unlike_sites_e": {"Pd1": 0.06, "Pd2": -0.1, "Pd3": -0.09, "Pd4": -0.02}, "mean_basin_volumes_Å3": {"Pd": 14.9, "Pt": 16.8, "Cu": 11.2}}, "structure": {"cell": {"a": 3.865, "c": 11.599}, "sites": [["Pd", "1a", 0, 0, 0], ["Pd", "2e", 0, 0.5, 0.5], ["Pd", "2g", 0, 0, 0.3367], ["Pd", "4i", 0, 0.5, 0.1725], ["Pt", "1c", 0.5, 0.5, 0], ["Cu", "2h", 0.5, 0.5, 0.3363]], "relaxed_in": "r²SCAN", "starting_structure": "a calculated one from the Alexandria database"}, "ground_state": {"method": "r²SCAN", "program": "our DFT code", "energy_above_hull_meV_per_atom": 13, "magnetic_order": "ferromagnetic", "kind_of_order_is_decided_in_this_method": false}, "notes_on_the_results": {"notes": ["The remaining notes are on the crystal's structure and ground state.", "The magnetic order is undecided, since the lowest states are too close to rank with confidence. DFT often gives a metal weak moments that the real one lacks, so this one's may not be real.", "Spin–orbit coupling takes the ground state's largest spin moment from 0.40 to 0.25 μB."]}, "run_times": {"this_property": ["Our DFT code, r²SCAN single point with Bader charges (12 atoms, 486 k-points, spin-polarised): 45 s on 16 vCPUs (AMD EPYC)."]}}